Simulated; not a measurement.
{"formula": "LaPdPtSb2", "space_group": "P4/nmm", "property": "optical response and colour of a metal", "method": {"name": "r²SCAN", "program": "dft", "known_error": "In our tests on 21 metals, its reflectance near 633 nm missed the measured one by 4 percentage points in the median, but by 19 to 28 in copper, TiN and AuAl₂, and in an earlier test by 38 in VN."}, "notes": ["The spectrum is that of independent particles, without local fields or spin–orbit coupling. The free electrons' damping isn't calculated, but taken as 0.1 eV. The transitions between bands are smeared by 0.1 eV, and their lifetimes, which would smooth peaks and dips, are left out.", "A reflectance is a flat surface's at normal incidence, and the colour is that of its mirror reflection in daylight. They and ε are means over polarisations. The film is free-standing and has that mean ε, and the sunlight is AM1.5G. The sphere is far smaller than the wavelength, and a value for a range is a mean over photon energy. The dip is the lowest clear local minimum from 390 to 750 nm, and its place is only rough.", "r²SCAN misplaces the f levels of La, so the transitions from or to them are unreliable.", "The lowest plasmon is taken as the first energy at which ε₁ rises through zero with an ε₂ under 2, or under 5 if that zero is sharp. The strongest peak of energy loss can lie far higher. Over 8 eV ε₁ often grazes zero, so the plasmon can be many eV wide, and another zero could have counted. Its energy hasn't been tested against measurement."], "structure": {"origin_choice": 2, "cell": {"a": 4.684, "c": 10.493}, "sites": [["La", "2c", 0.25, 0.25, 0.2408], ["Pd", "2a", 0.75, 0.25, 0], ["Pt", "2c", 0.25, 0.25, 0.623], ["Sb", "2b", 0.75, 0.25, 0.5], ["Sb", "2c", 0.25, 0.25, 0.8724]], "relaxed_in": "r²SCAN", "starting_structure": "a guess, made by putting other elements into another crystal's structure, and relaxing or resizing it with learned potentials"}, "values": {"unscreened_plasma_energy_of_free_electrons_eV": 3.84, "least_unscreened_plasma_energy_over_polarisations_eV": 2.89, "polarisation_of_plasmon_and_onset": "across c", "lowest_plasmon_eV": 13.96, "interband_onset_eV": null, "reflectance_percent": {"450 nm": 46, "550 nm": 52, "633 nm": 48, "650 nm": 47}, "permittivity_at_633_nm": {"ε1": 5.2, "ε2": 18}, "dip_in_reflectance": {"wavelength_nm": 690, "reflectance_percent": 46}, "interband_ε2": {"0.5 eV": 58, "0.75 eV": 45, "1 eV": 25, "1.25 eV": 17, "1.5 eV": 14, "2 eV": 18, "3 eV": 11, "5 eV": 7.2}, "colour_CIELAB": {"L*": 76, "a*": -5, "b*": 4, "C*": 6}, "sunlight_absorbed_by_an_opaque_piece_percent": 46, "daylight_through_a_10_nm_film_percent": 25, "width_of_hyperbolic_range_eV": 0.0, "absorption_of_a_small_sphere_in_water_um2_per_um3": {"400 to 700 nm": 17, "700 to 1350 nm": 7.6}, "mean_interband_ε2_from_800_to_2500_nm": 30}, "ground_state": {"method": "r²SCAN", "program": "dft", "energy_above_hull_meV_per_atom": 3, "magnetic_order": "none"}, "notes_on_the_results": {"notes": ["The free electrons' plasma energy is 3.84 eV (4.2 across c and 2.9 along c). The plasmon is given for light polarised across c, where the crystal conducts best. That polarisation's ε₁ first rises through zero at 1.45 eV, but with an ε₂ of 16 that is too damped to count as a plasmon. The lowest zero that is sharp, or has little loss, is the plasmon at 13.96 eV.", "Up to 8 eV, the mean ε₂ of the transitions between bands has a local peak of 19 at 2.2 eV. For light polarised across c, the ε₂ of the transitions between bands is already over 1 at 0.3 eV, the lowest energy that is looked at, so no onset is given. A clear window, in which it stays under 1 just above the plasmon, is looked for only where the plasmon lies under 5 eV.", "The absorption of a small sphere of it in water has no strong, clear peak between 0.5 and 5 eV, but rises to 53 μm² per μm³ by 5 eV. The sphere's plasmon needs ε₁ near −3.5 and a small ε₂.", "From 2.74 eV to 4.37 eV, ε₁ is negative for one polarisation and positive for another, and that is the widest of several such stretches. But to count as hyperbolic it has to be larger in size than ε₂ in both, and no such range is 0.05 eV wide. Within that stretch it comes nearest at 3.60 eV, where ε is −1.0 + 9.8i across c and 1.6 + 9.1i along c."]}, "run_times": {"this_property": ["r²SCAN single point with independent-particle optics (10 atoms, 294 k-points, 147-point k-mesh for the optics, 187 bands, k·p interpolation between the k-points): 1.7 min on 4 vCPUs (AMD EPYC)."]}}